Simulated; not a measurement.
{"formula": "Sr6Ga2Al", "space_group": "Immm", "property": "magnetic ground state among collinear orders", "method": {"name": "r²SCAN", "program": "dft", "known_error": "On metals with no moment on V to Ni or in an f shell in our tests, it told rightly whether a magnet has a net moment or is an antiferromagnet in 4 of 7, gave moments to 7 of 18 that have no magnetic order, and made weak magnets' moments several times too large. Its competing phases and elements may have used any of our builds. Put on one zero, their energies agreed within 0.13 meV per atom in nine of ten, but about one magnetic run in fifty ended in another state."}, "notes": ["The moments are spins alone, and a site's is that within a sphere whose radius is about 0.4 of its atom's shortest bond.", "A label such as Sr1 counts that element's sites, in the structure's order.", "The polarisation is averaged over about 0.1 eV."], "caution": "Some of these results are doubtful; see the notes after them.", "structure": {"cell": {"a": 10.678, "b": 11.067, "c": 11.625}, "sites": [["Sr", "8l", 0, 0.3162, 0.2501], ["Sr", "8m", 0.1823, 0, 0.1632], ["Sr", "8n", 0.2738, 0.3248, 0], ["Ga", "4g", 0, 0.181, 0], ["Ga", "4i", 0, 0, 0.3931], ["Al", "2b", 0, 0.5, 0.5], ["Al", "2d", 0.5, 0, 0.5]], "relaxed_in": "r²SCAN", "starting_structure": "a calculated one from the Alexandria database"}, "values": {"magnetic_order": "ferrimagnetic", "kind_of_order_is_decided_in_this_method": true, "net_moment_μB_per_formula_unit": 0.43, "magnetisation_T": 0.015, "site_moments_μB": {"Sr1": 0.04, "Ga1": -0.22, "Al1": 0.11, "Al2": 0.14}, "spin_polarisation_at_fermi_level_percent": 7, "list_of_orders": [{"order": "parallel spins on Ga1 with Al1 and Al2 opposed", "energy_meV_per_magnetic_atom": 0}, {"order": "spins opposed in all of the Ga1–Ga1 pairs at 4.00 Å and all at 7.07 Å (no moment on Al)", "energy_meV_per_magnetic_atom": 9.4}, {"order": "another order", "energy_meV_per_magnetic_atom": 12.4}]}, "ground_state": {"method": "r²SCAN", "program": "dft", "energy_above_hull_meV_per_atom": 48}, "notes_on_the_results": {"notes": ["By their coarse meshes of k-points, the list's energies can be several meV off.", "Spins are opposed in all of the Al2–Ga1 pairs at 3.53 Å and in none of the Ga1–Ga1 pairs at 4.01 Å. DFT often gives a metal weak moments that the real one lacks, so this one's may not be real.", "This is the lowest state found from ten collinear starts. The list's distances and energies, per magnetic atom, are from rougher runs with fewer k-points, on the structure relaxed from parallel spins. With the two compared states relaxed and with the full k-points, the best other state whose large spins aren't parallel lies 6.0 meV per magnetic atom higher. The list leaves out further states, from +21 up. The atoms that count as magnetic here are half of the Ga and all of the Al."]}}